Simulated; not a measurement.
{"formula": "LaY2Pd", "space_group": "Cmcm", "property": "magnetic moments under pressure", "method": {"name": "r²SCAN, from cells of slightly less and more volume with the shape and atoms relaxed, at 0 K", "program": "dft", "known_error": "In our tests of r²SCAN on three strongly magnetic metals, the net moment's fall with pressure was within 12% of the measured one in two of them, but three times too small in YFe₂, and in 29 crystals whose d ln m/d ln V was 1 or more, another meta-GGA found no magnetic order in half, and typically differed by a factor of two in the rest."}, "notes": ["The remaining notes are on the crystal's structure and ground state.", "r²SCAN can give a metal moments that are too large, or that the real one lacks, and can choose the wrong order."], "caution": "Some of these results are doubtful; see the notes after them.", "values": {"log_moment_slope_with_log_volume": 1.13, "hydrostatic_bulk_modulus_GPa": 40.7}, "structure": {"cell": {"a": 3.8, "b": 12.723, "c": 9.863}, "sites": [["La", "4c", 0, 0.0735, 0.25], ["Y", "8f", 0, 0.3577, 0.0664], ["Pd", "4c", 0, 0.7614, 0.25]], "relaxed_in": "r²SCAN", "starting_structure": "a calculated one from the Alexandria database"}, "ground_state": {"method": "r²SCAN", "program": "dft", "energy_above_hull_meV_per_atom": 34, "magnetic_order": "ferromagnetic", "kind_of_order_is_decided_in_this_method": false}, "notes_on_the_results": {"notes": ["With 2% less and more volume (steps of 0.02 in ln V), and the shape and atoms relaxed, in the same magnetic order, the pressure changes by +0.84 and −0.79 GPa, which is a bulk modulus of 40.7 GPa. Each 1% of volume changes a by 0.28%, b by 0.26% and c by 0.46%.", "The integral of the spin density's size, which is 0.45 μB per atom, changes by −2.52% when squeezed and by +2.00% when stretched, so d ln m/d ln V is 1.13. The net moment changes by +0.002 and −0.009 μB per formula unit.", "Its elastic constants didn't settle whether the structure is mechanically stable, and these results are for it with its symmetry kept.", "The remaining notes are on the crystal's structure and ground state.", "Another structure of this formula, one from Alexandria in space group Pnma, lies 22 meV per atom below the crystal."]}, "run_times": {"this_property": ["r²SCAN relaxation in a fixed cell, 6 runs (8 atoms, 432 k-points, spin-polarised): from 34 s (1 step) to 1.7 min (4 steps) on 16 vCPUs (Intel Xeon), summing to 6.8 min."]}}